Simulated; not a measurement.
{"step": "Ru(CH2CHCHCH2)* + O* → Ru* + CH2CHCHCH2O*", "face": "Ru(0001)", "about": "Part of a network of reactions for the thermal atomic layer deposition of Ru on itself. The slab was cut from the crystal at rev-vdW-DF2's lattice (a = 2.711, c = 4.276 Å), and is 6.4 Å thick, with its lowest 50% of atoms held. In rev-vdW-DF2's tests of this slab with Cl, CO and an adatom, a finer k-mesh than the energies' moved an energy of adsorption by up to 0.01 eV (0.5%), a wider cell (where the site was the same) by 0.01 eV (0.6%), and more held layers by 0.07 eV (3.3%), where the percentages are of those energies' mean size.", "method": "Plane-wave PAW DFT in our DFT code. rev-vdW-DF2 made the structures and vibrations, from starts that learned potentials proposed, and r²SCAN+rVV10, optB88-vdW and RPBE are single points on those structures. optB88-vdW is close kin to rev-vdW-DF2, so their agreement shows little, and RPBE has no dispersion, so it binds large fragments too weakly. A star marks what is adsorbed. Each fragment is alone in its cell on a clean face, where a film that grows is crowded and rough. Energies are electronic, with no zero-point energy unless they say so. The slab is Ru64, with its lowest 32 atoms held, in a cell of 1.02 nm² by 25 Å, with a dipole correction. Its k-mesh is 2×2 shifted for structures and 3×3 shifted for energies, which are extrapolated from a Gaussian smearing of 0.2 eV. Each energy had a search for lower electronic states. rev-vdW-DF2's also tested for a magnet, and the other methods have spin only where it found one. Wavenumbers are with the slab held still, so by the reduced mass the stretch of a bond to one of its atoms is too low, by up to about half where that atom is much the lighter. Reactants and products are each at their lowest found, and apart, from runs that aren't among those timed here. Atoms count as bonded within 1.22 times the sum of their covalent radii plus 0.1 Å, and hollows of different stacking aren't told apart.", "search": "The learned potential PET-MAD began 32 scans, and refined the lowest, which it also tried at 24 other places. Another learned potential climbed from 32 copies of the lowest tops. DFT tried 4 of the lowest paths, and a lower one may exist. Moves between sites and conformers are taken to be faster than the step. One calculator jumped between all these structures, which is the likely cause of any warning on its trajectory's energy.", "known_errors": ["Against 15 barriers of small molecules on Ru, Rh, Ir and NiAl, derived from measurements (three are those of functionals that match molecular beams, one of them RPBE), the mean absolute error was 0.41 eV (46% of the mean size) in rev-vdW-DF2, 0.50 (55%) in r²SCAN+rVV10, 0.35 (39%) in optB88-vdW and 0.16 (18%) in RPBE. On average rev-vdW-DF2 put the 7 from the gas 0.56 eV (77%) too low, the 5 splittings on the surface 0.29 eV (31%) too low and the 3 recombinations 0.28 eV (22%) too high. In rev-vdW-DF2, 29 differences between them of over 0.2 eV (0.87 on average) were 58% off, and 86% had the right sign. So rev-vdW-DF2 missed our pass mark (0.2 eV and 25%, with differences under 50% off and 85% right in sign). RPBE met it. Trends between faces are barely tested. No measured case had a halogen, a precursor or a large ligand, or was on Mo or a silicide.", "In all 26 whole reactions that were checked against tabulated enthalpies (of metal halides, carbonyls and RuO₄), all four methods put the way from the gaseous precursor to the film too far uphill, by a mean 1.6 to 1.9 eV a molecule (47% to 57% of the mean size). Their spread doesn't show this error, and how it's shared among the steps is unknown.", "A random 162 steps were searched again on PET-MAD alone, about three times as hard and from another seed. In rev-vdW-DF2 its top was over 0.1 eV lower (about 14% of a typical barrier) in 24, and that much higher in 11. Only 10 of the lower ones were converged saddles that lead to the products, and those were at most 0.5 eV lower.", "As a test of the program alone, VASP made r²SCAN+rVV10 single points on the same structures for 1099 steps of smaller fragments without spin. Its barriers differed from our DFT code's by a mean 0.004 eV (0.6% of their mean size), and by at most 0.03."], "outcome": "The top is a saddle that was converged on DFT's forces, with a negative curvature along its mode. DFT relaxations from its two sides gave the structures before and after it. Those could stop at 0.05 eV/Å, so either may be a shelf and no true minimum.", "top_above_the_reactants_eV": {"rev-vdW-DF2": 2.1, "r²SCAN+rVV10": 2.38, "optB88-vdW": 1.99, "RPBE": 2.28, "range": "0.39 eV, 18% of their mean size (0.39 eV without RPBE)"}, "reaction_energy_eV": {"rev-vdW-DF2": 0.82, "r²SCAN+rVV10": 0.97, "optB88-vdW": 0.74, "RPBE": 0.96, "range": "0.23 eV, 26% of their mean size (0.23 eV without RPBE)", "signs": "agree"}, "rates": {"about": "By transition-state theory, at kT/h over the highest in free energy of the top and the two sides, with no tunnelling, diffusion or count of equivalent paths. Where two fragments meet, a constant is per site, and is to be multiplied by both coverages. The adsorbate's atoms vibrate harmonically on a rigid slab, with imaginary modes and those under 50 cm⁻¹ raised to that, which understates the entropy of what is loosely bound.", "°C": [200, 300, 400], "forward": {"rev-vdW-DF2_zero_point_change_to_the_top_eV": 0.0, "rev-vdW-DF2_prefactor_over_the_top_at_300_°C_per_s": "1.9e+13", "log10_rate_constant_per_s": {"rev-vdW-DF2": [-9.1, -5.2, -2.4], "r²SCAN+rVV10": [-12.1, -7.6, -4.4], "optB88-vdW": [-7.9, -4.2, -1.5], "RPBE": [-11.1, -6.8, -3.7], "range": [4.2, 3.4, 2.9], "range_without_RPBE": [4.2, 3.4, 2.9]}}, "backward": {"rev-vdW-DF2_zero_point_change_to_the_top_eV": -0.09, "rev-vdW-DF2_prefactor_over_the_top_at_300_°C_per_s": "2.2e+13", "log10_rate_constant_per_s": {"rev-vdW-DF2": [0.5, 2.8, 4.5], "r²SCAN+rVV10": [-0.7, 1.8, 3.6], "optB88-vdW": [1.0, 3.2, 4.8], "RPBE": [0.1, 2.5, 4.2], "range": [1.7, 1.4, 1.2], "range_without_RPBE": [1.7, 1.4, 1.2]}}}, "in_rev-vdW-DF2": {"apart": {"Ru(CH2CHCHCH2)*": "Ru to 3 Ru; C to 3 Ru", "O*": "O to 3 Ru", "Ru*": "Ru to 3 Ru", "CH2CHCHCH2O*": "C to 1 Ru (×2); C to 2 Ru; O to 2 Ru"}, "along_the_path": {"before": {"eV_against_the_top_on_the_structures_mesh": -1.36, "parting_Ru1–C5_Å": 2.28, "forming_C2–O12_Å": 3.85, "bonded": "Ru to 3 Ru; C to 1 Ru; C to 2 Ru; H to 1 Ru; O to 3 Ru"}, "top": {"eV_against_the_top_on_the_structures_mesh": 0.0, "parting_Ru1–C5_Å": 3.34, "forming_C2–O12_Å": 1.94, "bonded": "Ru to 3 Ru; C to 1 Ru (×3); O to 3 Ru"}, "after": {"eV_against_the_top_on_the_structures_mesh": -0.98, "parting_Ru1–C5_Å": 3.41, "forming_C2–O12_Å": 1.44, "bonded": "Ru to 3 Ru; C to 1 Ru (×2); C to 2 Ru; O to 2 Ru"}}, "at_the_top": {"bonds_to_the_slab_Å": {"Ru1–Ru(s)": [2.36, 2.37, 2.38], "C5–Ru(s)": [2.38], "C7–Ru(s)": [2.28], "C9–Ru(s)": [2.21], "O12–Ru(s)": [2.03, 2.05, 2.16]}, "own_bonds_Å": {"C2–C5": 1.4, "C5–C7": 1.46, "C7–C9": 1.43}, "bader_charge_e": -0.97, "bader_charges_e": {"Ru1": -0.09, "C2": 0.11, "C5": -0.1, "C7": -0.12, "C9": -0.14, "O12": -0.85}, "work_function_eV": {"clean": 5.3, "with_it": 4.18}, "d_band_centre_of_the_bonded_atoms_when_clean_eV": -1.46, "largest_move_of_a_slab_atom_Å": 0.22, "wavenumbers_cm-1": "362i 74 108 114 117 134 213 224 269 289 330 362 394 450 486 700 742 824 855 885 895 989 1029 1157 1175 1186 1261 1391 1423 1460 2884 2902 2995 3040 3074 3138", "structure_Å": "Ru1 0.00 0.00 1.70; C2 3.50 1.58 2.95; H3 3.38 0.64 3.50; H4 4.41 2.15 3.15; C5 2.36 2.24 2.46; H6 1.38 1.78 2.67; C7 2.32 3.66 2.17; H8 3.27 4.20 2.30; C9 1.11 4.42 2.23; H10 0.21 3.94 2.63; H11 1.19 5.49 2.47; O12 4.34 0.69 1.45; Ru(s) -1.44 -0.86 0.04; Ru(s) 1.49 -0.87 0.08; Ru(s) 0.03 1.70 0.05; Ru(s) 2.81 1.58 0.21; Ru(s) 1.41 3.94 0.10; Ru(s) 5.48 1.56 0.02; Ru(s) 4.10 -0.77 0.03"}}, "run_times": ["a search for a fragment's poses with the learned potential PET-MAD (75 atoms): 792 s on 16 vCPUs (AMD EPYC).", "a search for a step's saddles with the learned potential PET-MAD (76 atoms): 2,125 s on 16 vCPUs (Intel Xeon).", "rev-vdW-DF2 search for a saddle and its ends in our DFT code, with the learned potential PET-MAD choosing the steps, 2 runs (76 atoms): 854 to 1,758 s each on 16 vCPUs (AMD EPYC).", "rev-vdW-DF2 relaxation of a slab in our DFT code (64 atoms): 29 s on 16 vCPUs (AMD EPYC).", "rev-vdW-DF2 single point on a slab in our DFT code, with a search for lower electronic states, 3 runs (64 to 76 atoms): 18 to 449 s each on 16 vCPUs (AMD EPYC).", "r²SCAN+rVV10 single point on a slab in our DFT code, with a search for lower electronic states, 2 runs (64 to 76 atoms): 115 to 354 s each on 16 vCPUs (AMD EPYC).", "optB88-vdW single point on a slab in our DFT code, with a search for lower electronic states, 2 runs (64 to 76 atoms): 35 to 82 s each on 16 vCPUs (AMD EPYC).", "RPBE single point on a slab in our DFT code, with a search for lower electronic states, 2 runs (64 to 76 atoms): 31 to 69 s each on 16 vCPUs (AMD EPYC).", "searches for saddles and their ends with a learned potential, and not DFT (76 atoms): 19 s on one shared H100.", "rev-vdW-DF2 force constants of an adsorbate by finite differences in our DFT code, 2 runs (76 atoms): 741 to 800 s each on 16 vCPUs (AMD EPYC)."]}